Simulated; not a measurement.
{"formula": "Ca8MgPd2", "space_group": "C2/m", "property": "Bader charges", "method": {"name": "r²SCAN, with Bader's analysis of the density", "program": "our DFT code", "known_error": "In our tests on over 100 crystals, our DFT code's and VASP's mean charges of an element differed by 0.01 e in the median, and by about 0.3 e at most, in perchlorates, where our DFT code's match a calculation with all the electrons."}, "notes": ["Sites are numbered by element in the order of the structure's list, and are given only where an element's atoms differ by 0.05 e or more.", "A Bader charge is not an oxidation state: in a salt it's usually smaller, and in an alloy it also counts how the atoms share the space.", "Our own script averages the atoms' charges, and gives any maximum of the density on a bond between two like atoms of a non-metal or metalloid to those atoms.", "Electrons between the atoms, as in an electride, count as an atom's unless the density has a maximum there."], "values": {"mean_charges_e": {"Ca": 1.1, "Mg": -2.44, "Pd": -3.17}, "charges_of_unlike_sites_e": {"Ca1": 1.14, "Ca2": 1.06, "Ca3": 1.1}, "mean_basin_volumes_Å3": {"Ca": 21.0, "Mg": 72.1, "Pd": 60.5}}, "structure": {"cell": {"a": 9.227, "b": 13.686, "c": 5.859, "beta": 102.86}, "sites": [["Ca", "4g", 0, 0.2503, 0], ["Ca", "4i", 0.3851, 0, 0.2068], ["Ca", "8j", 0.1961, 0.1335, 0.582], ["Mg", "2a", 0, 0, 0], ["Pd", "4h", 0, 0.3158, 0.5]], "relaxed_in": "r²SCAN", "starting_structure": "a calculated one from the Alexandria database"}, "ground_state": {"method": "r²SCAN", "program": "our DFT code", "energy_above_hull_meV_per_atom": 50, "magnetic_order": "none"}, "run_times": {"this_property": ["Our DFT code, r²SCAN single point with Bader charges (11 atoms, 288 k-points): 16 s on 16 vCPUs (AMD EPYC)."]}}